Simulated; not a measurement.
{"formula": "C10H6Cd2Cl4CuN4O4", "space_group": "C2/c", "property": "relaxed structure and formation energy", "method": {"name": "r²SCAN+rVV10", "program": "dft", "known_error": "On molecular and organic crystals with hydrogen in our tests, none with a Hubbard U, it put 14 formation energies 0.1 eV per atom below their measured enthalpies, and made volumes 5% too small, on average. Its competing phases and elements may have used any of our builds. Put on one zero, their energies agreed within 0.13 meV per atom in nine of ten, but about one magnetic run in fifty ended in another state."}, "notes": ["The hull is built from a list of measured and predicted phases of these elements, in the same method. Most of those were relaxed by a learned potential and then loosely by DFT, which in a few left the potential's cell as it was.", "In our tests the cohesive energies of 22 transition metals missed by 0.4 eV per atom on average, and a compound carries its elements' errors in proportion.", "An organic compound can lie far above the hull and still keep, since its bonds change only over high barriers.", "The groups are judged by their atoms' distances, and leave out bonds to metals.", "A label such as C1 counts that element's sites, in the structure's order.", "Our list of phases has no other structure of this formula, so none was compared.", "r²SCAN binds monovalent Cu in oxides too weakly against divalent Cu and the metal, by about 0.1 eV for each Cu atom in our test against measurement. So it makes Cu₂O unstable against CuO and Cu, though the real one is stable. r²SCAN binds monovalent Cu in halides too weakly against divalent Cu and the metal, by 0.3 to 0.5 eV for each Cu atom in our tests against measurement. So it makes the real CuCl, CuBr and CuI unstable, and halides with less Cu too stable.", "Without a U, the gap in r²SCAN+rVV10 of a compound with moments on an open d shell can be several times too narrow.", "r²SCAN+rVV10 can choose the wrong magnetic order, or give one to a crystal that really has none."], "caution": "Some of these results are doubtful; see the notes after them.", "values": {"formation_energy_eV_per_atom": -0.487, "energy_above_hull_meV_per_atom": 202, "cohesive_energy_eV_per_atom": 4.8, "band_gap_eV": 1.56, "gap_is_direct": true, "least_direct_gap_eV": 1.56, "density_g_per_cm3": 2.53, "volume_Å3_per_atom": 14.33, "magnetic_order": "antiferromagnetic", "kind_of_order_is_decided_in_this_method": false, "net_moment_μB_per_formula_unit": 0.0, "covalent_groups_of_non_metals_per_formula_unit": {"C5H3N2O2": 2}, "dimensions_of_bonding": 3, "is_polar": false, "nearest_neighbours_Å": {"C–H": 1.08, "C–O": 1.24, "C–N": 1.33, "Cu–O": 1.94, "Cd–O": 2.35, "Cd–Cl": 2.59}, "neighbours": {"Cu": "2 O at 1.94 Å, 2 N at 1.98 Å and 2 Cl at 2.69 Å [CuO₂N₂Cl₂ octahedron, uneven bonds, angles 84 to 96°]", "Cd": "1 O at 2.35 Å, 1 N at 2.40 Å and 4 Cl at 2.59 to 2.64 Å [CdONCl₄ octahedron, angles 81 to 102°]", "C1, C2 and C3": "1 H at 1.08 to 1.09 Å, 1 N at 1.33 to 1.34 Å and 1 C at 1.38 to 1.40 Å (N–C–C 120 to 121°)", "C4": "1 N at 1.34 Å and 2 C at 1.38 and 1.50 Å", "C5": "2 O at 1.24 and 1.27 Å (126° apart) and 1 C at 1.50 Å", "O1": "1 C at 1.24 Å and 1 Cd at 2.35 Å (C–O–Cd 126°)", "O2": "1 C at 1.27 Å and 1 Cu at 1.94 Å (C–O–Cu 114°)", "N1": "2 C at 1.33 and 1.34 Å (118° apart) and 1 Cd at 2.40 Å", "N2": "2 C at 1.33 and 1.34 Å (119° apart) and 1 Cu at 1.98 Å", "H1, H2 and H3": "1 C at 1.08 to 1.09 Å", "Cl1 and Cl2": "2 Cd at 2.59 to 2.62 Å (92 to 93° apart)", "Cl3": "2 Cd at 2.60 and 2.64 Å and 1 Cu at 2.69 Å"}, "shortest_distances_of_other_pairs_Å": {"Cu–C": 2.72, "Cd–Cd": 3.78}, "lowest_mixture_of_other_formulas": [{"formula": "C3H3O3N3", "space_group": "C2/c", "share_of_atoms": 0.361, "formation_energy_eV_per_atom": -0.711, "structure_is_from": "the Materials Project"}, {"formula": "NH4CdCl3", "space_group": "Pnma", "share_of_atoms": 0.232, "formation_energy_eV_per_atom": -0.954, "structure_is_from": "the Materials Project"}, {"formula": "C", "share_of_atoms": 0.219}, {"formula": "CdCl2", "space_group": "R-3m", "share_of_atoms": 0.077, "formation_energy_eV_per_atom": -1.429, "structure_is_from": "the Materials Project"}, {"formula": "CdCO3", "space_group": "R-3c", "share_of_atoms": 0.065, "formation_energy_eV_per_atom": -1.547, "structure_is_from": "the Materials Project"}, {"formula": "Cu", "share_of_atoms": 0.032}, {"formula": "N2", "space_group": "P4_2/mnm", "share_of_atoms": 0.013, "formation_energy_eV_per_atom": -0.047, "structure_is_from": "the Materials Project"}], "energy_above_that_mixture_meV_per_atom": 202}, "structure": {"cell": {"a": 14.924, "b": 9.042, "c": 13.429, "beta": 101.28}, "sites": [["Cu", "4c", 0.25, 0.25, 0], ["Cd", "8f", 0.0544, 0.087, 0.6344], ["C", "8f", 0.1077, 0.3367, 0.467], ["C", "8f", 0.1429, 0.4704, 0.4396], ["C", "8f", 0.1775, 0.3733, 0.6329], ["C", "8f", 0.2123, 0.4942, 0.1063], ["C", "8f", 0.2296, 0.1061, 0.8188], ["O", "8f", 0.203, 0.0622, 0.7301], ["O", "8f", 0.213, 0.2315, 0.8535], ["N", "8f", 0.1246, 0.2897, 0.5631], ["N", "8f", 0.194, 0.4461, 0.0102], ["H", "8f", 0.065, 0.2676, 0.4108], ["H", "8f", 0.1289, 0.488, 0.8625], ["H", "8f", 0.1912, 0.3363, 0.7112], ["Cl", "4e", 0, 0.1095, 0.25], ["Cl", "4e", 0, 0.7119, 0.25], ["Cl", "8f", 0.0909, 0.1171, 0.0116]], "relaxed_in": "r²SCAN+rVV10", "before_relaxation": {"source": "a measured one from the Crystallography Open Database", "space_group": "C2/c", "cell": {"a": 15.248, "b": 9.095, "c": 13.579, "beta": 102.1}, "sites": [["Cu", "4c", 0.25, 0.25, 0], ["Cd", "8f", 0.0536, 0.086, 0.6353], ["C", "8f", 0.1035, 0.3395, 0.4691], ["C", "8f", 0.1387, 0.4705, 0.4411], ["C", "8f", 0.1758, 0.3759, 0.6335], ["C", "8f", 0.2108, 0.4934, 0.1062], ["C", "8f", 0.2289, 0.1055, 0.8197], ["O", "8f", 0.201, 0.0606, 0.7323], ["O", "8f", 0.2121, 0.2299, 0.8547], ["N", "8f", 0.121, 0.2921, 0.5645], ["N", "8f", 0.1917, 0.4459, 0.0103], ["H", "8f", 0.0666, 0.2833, 0.4201], ["H", "8f", 0.1253, 0.4999, 0.8741], ["H", "8f", 0.1901, 0.3454, 0.7003], ["Cl", "4e", 0, 0.1087, 0.25], ["Cl", "4e", 0, 0.7158, 0.25], ["Cl", "8f", 0.0919, 0.1095, 0.0109]]}}, "measured": ["Measured at an unlisted temperature: a = 15.248 Å, b = 9.095 Å, c = 13.579 Å and β = 102.10° (Ciurtin et al., Dalton Transactions, 2003; COD 7012573). The relaxed volume is 3.5% smaller. In the measured cell, the relaxed fractional coordinates put every atom but H within 0.08 Å of its measured place, and every H within 0.21 Å. A measured place of H is often rough, above all where it was found with X-rays, which hardly see H and put it too near the atom that it is bonded to."], "notes_on_the_results": {"notes": ["DFT reaches this structure both by itself and after a learned potential has taken the relaxation's first steps. No distortion of lower symmetry was looked for, except any that an order of spins or orbitals brings, so the crystal may be unstable against one.", "Through its 2 O, 2 N and 2 Cl, Cu shares corners with 4 Cd. Through its 1 O, 1 N and 4 Cl, Cd shares edges with 2 Cd, and corners with 2 Cu. That count leaves out C.", "The formation energy is relative to fcc Cu, hcp Cd, graphite, O₂ molecules, N₂ molecules, H₂ molecules and Cl₂ molecules.", "The magnetic order is undecided, since the lowest states are too close to rank with confidence. The spins lie 8.1 Å or more apart and hardly couple, so they would be paramagnetic at all but the lowest temperatures.", "The band gap is direct, at the zone-boundary point k = (0.5, 0.5, −0.5). The conduction bands are as low at the zone-boundary point k = (0.5, 0.5, 0), to within 0.01 eV. Here k is in the reciprocal axes of the conventional cell."]}, "run_times": {"relaxation_and_ground_state": ["The learned potential PET-MAD, first guess at the structure, which DFT may not use (62 atoms): 29 s on 4 vCPUs (AMD EPYC).", "r²SCAN+rVV10 single point, 14 runs: from 8 s (62 atoms, 9 k-points, light settings) to 52 s (62 atoms, 48 k-points, spin-polarised) on 16 vCPUs (AMD EPYC), summing to 6.2 min.", "r²SCAN+rVV10 relaxation, 2 runs (62 atoms, spin-polarised): 42 s (9 k-points, 10 steps) and 51 s (15 k-points, 9 steps) on 16 vCPUs (AMD EPYC).", "r²SCAN+rVV10 single point with band energies, 2 runs (62 atoms, 48 k-points, bands at 66 k-points, spin-polarised): 94 s to 1.9 min each on 16 vCPUs (AMD EPYC).", "Together these used 3.0 vCPU-hours."]}}